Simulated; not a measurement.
{"formula": "Np2H2BrCl3", "space_group": "Pm", "property": "a calculation that gave no result", "of": {"calculation": "an absorption spectrum", "settings": {"gap": "HSE06", "wavelength": 589, "thickness": 500}}, "method": {"name": "an absorption spectrum, for the crystal as relaxed in r²SCAN+rVV10", "program": "dft"}, "notes": ["The remaining notes are on the crystal's structure and ground state.", "A partly filled 5f shell has several states in r²SCAN, and a calculation can end in one that is up to 0.1 eV per atom above the lowest, with another gap and another ranking of the magnetic orders. An order of the 5f electrons can distort a crystal far more here than it really does: in our tests it strained a cubic one by 3.5%.", "The ground state's moments on neptunium are the spins alone, without the orbital moments that spin–orbit coupling brings. The real moments on neptunium, and their order, may be quite different, or they may vanish.", "With moments on an open 5f shell, the gap in r²SCAN+rVV10 was typically one to two thirds of HSE06's in our tests, both without spin–orbit coupling, which may narrow them.", "With spin–orbit coupling a gap in r²SCAN+rVV10 is usually too narrow, so it needn't be nearer the real one than the gap without.", "r²SCAN+rVV10 can choose the wrong magnetic order, or give one to a crystal that really has none."], "structure": {"cell": {"a": 6.772, "b": 3.911, "c": 13.182, "beta": 90}, "sites": [["Np", "1a", 0, 0, 0], ["Np", "1a", 0.0003, 0, 0.4787], ["Np", "1b", 0.5003, 0.5, 0.479], ["Np", "1b", 0.5001, 0.5, 0.9821], ["H", "1a", 0.3325, 0, 0.9886], ["H", "1a", 0.6678, 0, 0.483], ["H", "1b", 0.1678, 0.5, 0.4831], ["H", "1b", 0.8324, 0.5, 0.9941], ["Br", "1a", 0.3334, 0, 0.6294], ["Br", "1b", 0.834, 0.5, 0.6288], ["Cl", "1a", 0.3338, 0, 0.3455], ["Cl", "1a", 0.6571, 0, 0.1241], ["Cl", "1a", 0.6766, 0, 0.8545], ["Cl", "1b", 0.1569, 0.5, 0.859], ["Cl", "1b", 0.1764, 0.5, 0.1285], ["Cl", "1b", 0.8335, 0.5, 0.3448]], "relaxed_in": "r²SCAN+rVV10", "starting_structure": "a calculated one from the Open Quantum Materials Database"}, "ground_state": {"method": "r²SCAN+rVV10", "program": "dft", "energy_above_hull_meV_per_atom": 0, "magnetic_order": "ferrimagnetic"}, "notes_on_the_results": {"notes": ["The electrons settled in another state when the spectrum was calculated.", "The remaining notes are on the crystal's structure and ground state.", "The crystal's relaxation began in space group P3m1 with 8 atoms in the primitive cell, and didn't keep that symmetry.", "Its opposed Np moments are equal, as in an antiferromagnet, and it counts as ferrimagnetic only because no symmetry relates their sites.", "Against the structure on which the magnetic orders were first compared, the lowest one's relaxation shifts atoms by up to 0.12 Å."]}, "run_times": {"this_calculation": ["r²SCAN+rVV10 single point with independent-particle optics (16 atoms, 144 k-points, 1 k-point for the optics, 75 empty bands, spin-polarised): 15 min on 16 vCPUs (Intel Xeon)."]}}